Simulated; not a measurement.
{"material": "amorphous Sb₂₀Ge₁₈Se₆₂", "nominal_atomic_percent": {"Ge": 18.0, "Sb": 20.0, "Se": 62.0}, "how_its_cells_were_made": "A learned potential (a NEP) cooled 6 melts of about 100 atoms (starting temperature 1200 K) at 0.7 K/ps, under 0.3 GPa, and another, PET-MAD, annealed them. VASP, in r²SCAN+rVV10 without spin, then relaxed each glass's atoms and volume at 0 K. The melts were cooled under a load, which was chosen to bring six trial glasses near their measured densities. So fast a quench leaves more disorder than a real glass has, and the composition may really crystallise or unmix.", "cell": "Number 4 of 6. One cell's values scatter about the glass's.", "atoms_in_the_cell": {"Ge": 18, "Sb": 20, "Se": 62}, "structure": {"method": "A learned potential's quench, last relaxed in r²SCAN+rVV10 by our DFT code.", "cubic_cell_side_angstrom": 14.475, "positions_angstrom": {"Ge": [[12.09, 7.17, 7.76], [1.97, 5.8, 2.28], [10.0, 11.28, 13.41], [11.99, 1.74, 6.64], [6.21, 11.95, 7.14], [9.77, 0.54, 12.72], [1.48, 11.18, 11.7], [13.69, 3.8, 0.93], [13.7, 11.66, 3.48], [10.13, 10.26, 7.87], [7.45, 2.54, 0.41], [14.24, 10.14, 9.28], [10.57, 4.92, 1.82], [2.64, 8.73, 14.47], [2.76, 14.4, 10.32], [0.1, 9.21, 5.91], [5.53, 5.6, 9.68], [8.23, 11.26, 10.21]], "Sb": [[11.95, 9.56, 1.22], [9.48, 3.96, 11.69], [6.27, 9.57, 1.39], [4.19, 0.53, 2.02], [9.42, 4.24, 6.64], [1.61, 5.73, 9.83], [9.25, 14.27, 7.71], [13.58, 4.64, 10.88], [14.25, 14.37, 8.7], [5.79, 5.44, 2.27], [10.55, 12.93, 2.84], [1.07, 5.71, 5.94], [14.21, 0.75, 14.08], [5.07, 6.08, 13.11], [6.03, 0.28, 12.2], [3.54, 12.71, 5.18], [9.13, 7.79, 4.32], [5.0, 5.23, 6.41], [0.7, 1.14, 3.43], [8.92, 1.31, 3.71]], "Se": [[8.22, 5.35, 4.57], [8.11, 13.33, 3.57], [11.36, 2.22, 12.4], [10.89, 5.88, 11.12], [3.0, 12.95, 12.19], [8.52, 0.4, 0.26], [14.03, 11.16, 7.15], [7.9, 1.94, 5.97], [13.21, 5.15, 8.2], [3.79, 9.14, 2.01], [8.67, 9.12, 9.52], [9.61, 10.9, 1.32], [7.81, 11.39, 12.59], [0.83, 9.93, 3.76], [0.84, 1.32, 10.61], [0.91, 7.26, 0.73], [14.36, 1.82, 6.86], [4.96, 7.24, 8.09], [10.28, 12.34, 9.51], [4.53, 10.53, 6.28], [10.0, 7.34, 1.87], [4.74, 1.2, 10.15], [10.9, 1.79, 8.73], [12.38, 8.7, 9.6], [1.51, 14.18, 1.36], [6.79, 7.13, 0.52], [13.81, 11.87, 10.9], [2.78, 6.83, 4.26], [12.69, 7.84, 5.51], [6.96, 6.49, 11.33], [11.29, 13.21, 12.95], [8.78, 4.46, 14.39], [1.59, 7.97, 7.25], [6.7, 2.39, 2.68], [0.09, 4.5, 3.05], [0.22, 6.72, 11.8], [4.61, 12.6, 2.73], [2.14, 13.34, 8.3], [11.19, 14.03, 5.98], [11.52, 10.9, 4.26], [4.01, 8.42, 12.59], [12.64, 1.7, 1.48], [13.21, 12.04, 1.2], [6.8, 8.97, 3.85], [6.14, 12.15, 9.53], [1.98, 9.61, 10.0], [8.24, 0.66, 10.9], [5.69, 2.64, 13.32], [3.24, 1.41, 4.25], [3.74, 4.6, 10.94], [2.73, 4.1, 7.13], [3.64, 4.49, 1.19], [0.79, 3.1, 13.76], [5.42, 14.05, 6.34], [1.07, 10.43, 13.9], [12.27, 5.41, 0.05], [11.49, 3.48, 5.13], [8.41, 11.54, 6.41], [9.79, 6.98, 7.49], [14.23, 13.57, 4.77], [6.42, 3.92, 8.24], [11.39, 9.41, 13.11]]}}, "density": {"method": "The volume that VASP's r²SCAN+rVV10 gave after the learned potential's quench.", "known_error": "It was about 4% under the measured density in 32 chalcogenide glasses and films.", "g_per_cm3": 4.73}, "thermal_conductivity": {"method": "Calculated by the harmonic theory of Allen and Feldman, in r²SCAN+rVV10 without spin, by our plane-wave PAW DFT code. That relaxed the cell's atoms again at its volume, to 0.003 eV/Å, and found its force constants by perturbation theory, at 300 eV and Γ. They were interpolated to 4×4×4 wavevectors, with the long-ranged forces of the Born charges. A mode's diffusivity sums its couplings to the others by the heat flux, and we gave that sum's delta function a Gaussian's standard deviation of 0.36 meV, which is four spacings of the lower half of the modes. The modes have Bose–Einstein statistics, and the structure is frozen at every temperature. Anharmonicity, the long free paths of sound waves, any electrons' heat and a film's interfaces are left out.", "known_error": "It usually reads low, and it failed its check on changes. For about 35 chalcogenide glasses and films at room temperature, it gave a median of about 0.75 of the measured value, and 0.6 to 1.15 for eight in ten. Most bulk selenides read about 0.7, as did Ge₂Sb₂Te₅, the best-measured film, while one laboratory's films and two Te-rich glasses mostly read high. It followed the changes among bulk Ge–Ga–Se glasses, but among like tellurides it did worse than assuming none. Other temperatures are unchecked, and many such glasses soften or crystallise below 600 K.", "at_300_k_w_per_m_k": 0.151, "along_x_y_and_z_at_300_k_w_per_m_k": [0.143, 0.148, 0.163], "by_temperature_w_per_m_k": {"100 K": 0.137, "150 K": 0.145, "200 K": 0.149, "250 K": 0.15, "300 K": 0.151, "400 K": 0.152, "500 K": 0.153, "600 K": 0.153}}, "dielectric_response": {"method": "Perturbation theory in r²SCAN+rVV10 by our DFT code, on one shifted k-point, with the ions' part from the harmonic modes at Γ. One soft mode can dominate that part in a cell.", "known_error": "These weren't checked against measurements, and defect levels in a quenched cell's gap can inflate them. In 99 chalcogenide cells the electronic constant was a median 6% above that of a method in VASP, and the static one 9%. In this cell, the program warned that the k-points may be too few for this response.", "electronic_dielectric_constant": 8.81, "static_dielectric_constant": 18.6, "mean_born_charges_e": {"Ge": 2.54, "Sb": 2.77, "Se": -1.63}}, "run_times": ["r²SCAN+rVV10 relaxation, perturbation theory with a field and Allen–Feldman sums in our DFT code (100 atoms): 1,088 s on 16 vCPUs (AMD EPYC)."]}